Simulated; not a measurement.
{"formula": "Mg5Ag2Ga5", "space_group": "C2/m", "property": "orbital make-up of the electronic states", "method": {"name": "r²SCAN, with Löwdin's projections of the states", "program": "our DFT code", "known_error": "In our tests on 61 crystals, our DFT code and VASP agreed within 0.05 eV on a centre and 1 point on a share nine times in ten, but another choice of orbitals often changes a share by 10 to 60% of itself, and typically moves a centre by 0.1 eV, or by 0.3 for an early metal's d and 0.7 for a metal's p."}, "notes": ["Our DFT code projects the states on free atoms' orbitals, made orthogonal by Löwdin's method, and our own script averages over energy, so counts and shares are approximate.", "A shell's centre is the mean energy of the middle 80% of its filled states, over all its element's atoms, and its marks are the means around their 10% and 90% points. Its count includes its share of the bonds, so a formally empty shell has one too.", "Energies are from the Fermi level, and states are counted down to −12 eV, or −17 for Ga 4s and Ga 4p. A shell may have gaps between its marks, so its centre is a mean and needn't be a level. Weight in a distant band can pull a mark far out, and the centre too.", "Densities of states are of both spins, and are converged to about 5%, except beside narrow peaks and in dips. Those at the Fermi level are averaged over about 0.1 eV, so beside a steep edge they take in its tail.", "The rest of the states lies in shells that aren't named, such as most elements' outer s, or in no orbital, as between the atoms. Most metals' empty p shells aren't projected on, so their neighbours' counts and shares take in part of that weight."], "structure": {"cell": {"a": 14.362, "b": 4.384, "c": 9.432, "beta": 130.05}, "sites": [["Mg", "2a", 0, 0, 0], ["Mg", "4i", 0.095, 0, 0.4023], ["Mg", "4i", 0.1831, 0, 0.828], ["Ag", "4i", 0.3493, 0, 0.7541], ["Ga", "2d", 0, 0.5, 0.5], ["Ga", "4i", 0.274, 0, 0.3432], ["Ga", "4i", 0.432, 0, 0.1455]], "relaxed_in": "r²SCAN", "starting_structure": "a calculated one from the Alexandria database"}, "values": {"filled_shells": {"Ag 4d": {"electrons_per_atom": 9.8, "centre_eV": -5.81, "lower_mark_eV": -6.5, "upper_mark_eV": -4.8}, "Ga 4s": {"electrons_per_atom": 1.5, "centre_eV": -6.4, "lower_mark_eV": -9.3, "upper_mark_eV": -1.8}, "Ga 4p": {"electrons_per_atom": 2.9, "centre_eV": -3.06, "lower_mark_eV": -7.0, "upper_mark_eV": -0.6}}, "states_at_the_fermi_level_per_eV_per_atom": 0.3, "mean_states_per_eV_per_atom_in_ranges_from_the_fermi_level": {"−1.5 to 0 eV": 0.31, "−0.3 to 0 eV": 0.3, "0 to 0.3 eV": 0.32, "0 to 1.5 eV": 0.34}, "shares_at_the_fermi_level_percent": {"Ga 4p": 64, "Ga 4s": 11, "Ag 4d": 3, "the rest": 22}, "states_at_the_fermi_level_per_eV_per_atom_of_its_element": {"Ag 4d": 0.056, "Ga 4s": 0.077, "Ga 4p": 0.45}}, "ground_state": {"method": "r²SCAN", "program": "our DFT code", "energy_above_hull_meV_per_atom": 63, "magnetic_order": "none"}, "notes_on_the_results": {"notes": ["Within 1.5 eV of the Fermi level the density of states, per eV and atom and averaged over about 0.1 eV, is highest (0.37) at +1.05 eV. Within 1.5 eV of the Fermi level it is lowest (0.28) at −0.70 eV."]}, "run_times": {"this_property": ["Our DFT code, r²SCAN single point with density of states (12 atoms, 9×9×9 k-mesh, 17×17×17 k-mesh for the density of states): 2.0 min on 16 vCPUs (AMD EPYC)."]}}